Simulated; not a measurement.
{"formula": "CsK2CeI6", "space_group": "R3", "property": "effective masses", "method": {"name": "r²SCAN+U without spin–orbit coupling or phonons, as the bare bands' conductivity masses, averaged over each edge's carriers at 300 K", "program": "The DFT code and BoltzTraP2 26.3.1"}, "notes": ["A carrier's mass is the harmonic mean over directions.", "The distance to the next band is the least at one k-point, among the states within 0.1 eV of the edge.", "A density-of-states mass is that of one band with both spins which would hold as many carriers.", "Spin–orbit coupling on its heavy atoms can change the masses markedly.", "The moments are held in their order, which a real crystal may have lost at 300 K. Another order, even of nearly the same energy, can halve or double a heavy mass.", "Values are capped at 50 mₑ. A heavier mass is only rough, and the interpolation's noise can make it far too light.", "These masses can depend strongly on the U, and with the same U two codes differed by a quarter in one of our tests. Real carriers in such a crystal may hop as small polarons, which are left out.", "Coordinates of k are in the reciprocal axes of the conventional cell.", "The remaining notes are on the crystal's structure and ground state.", "In our tests on UO₂, CeO₂ and CeF₃, the gap in r²SCAN+U was about 1 to 3 eV too narrow (against the measured gaps in Chen and Kaltsoyannis, J. Phys. Chem. C 126, 11426, 2022; Lukens et al., Chemical Science, 2023; and Itoh et al., Journal of Luminescence, 2009).", "r²SCAN+U can choose the wrong magnetic order, or give one to a crystal that really has none."], "caution": "Some of these results are doubtful; see the notes after them.", "structure": {"cell": {"a": 8.843, "c": 23.456}, "sites": [["Cs", "3a", 0, 0, 0], ["K", "3a", 0, 0, 0.1974], ["K", "3a", 0, 0, 0.7161], ["Ce", "3a", 0, 0, 0.5186], ["I", "9b", 0.0432, 0.3556, 0.1117], ["I", "9b", 0.0755, 0.7037, 0.2705]], "relaxed_in": "r²SCAN+U (U = 1 eV on Ce)", "starting_structure": "a calculated one from the Alexandria database"}, "values": {"electron_mass_mₑ": "over 50", "electron_masses_by_direction_mₑ": {"in the ab plane": "over 50", "along c": "over 50"}, "electron_density_of_states_mass_mₑ": 25, "effective_density_of_conduction_states_at_300_K_per_cm3": 3.2e+21, "conduction_bottom_at": "zone-boundary point k = (0, 0, 1.5)", "distance_to_the_next_conduction_band_of_its_spin_eV": 0.0, "distance_to_the_conduction_bottom_of_the_other_spin_eV": 0.9, "hole_mass_mₑ": "over 50", "hole_masses_by_direction_mₑ": {"in the ab plane": "over 50", "along c": "over 50"}, "hole_density_of_states_mass_mₑ": 18, "effective_density_of_valence_states_at_300_K_per_cm3": 1.8e+21, "valence_top_at": "zone-boundary point k = (0.5, 0, 0.5)", "distance_to_the_next_valence_band_of_its_spin_eV": 0.64, "distance_to_the_valence_top_of_the_other_spin_eV": 0.65}, "ground_state": {"method": "r²SCAN+U", "program": "dft", "energy_above_hull_meV_per_atom": 34, "magnetic_order": "ferromagnetic", "kind_of_order_is_decided_in_this_method": false}, "notes_on_the_results": {"notes": ["Electrons, whose edge lies at the zone-boundary point k = (0, 0, 1.5): 660 mₑ in the ab plane and 420 along c, with a harmonic mean of 550. Their density-of-states mass, that of one band with both spins which would hold as many carriers as all their valleys do, is 25.2 mₑ. At the edge's own wavevector, the next band of its spin lies 0.02 eV higher. Among the states within 0.1 eV of the edge, that vertical distance falls to zero. The other spin's edge lies about 0.90 eV higher.", "The valence band comes within 0.02 eV of its top at the zone-boundary point k = (0, 0, 1.5) too.", "Holes, whose edge lies at the zone-boundary point k = (0.5, 0, 0.5): 64000 mₑ in the ab plane and over 100000 along c, with a harmonic mean of 80000. Their band comes within 0.02 eV of that edge at the zone-boundary point k = (0, 0, 1.5), where the gap counts as direct. Their density-of-states mass, that of one band with both spins which would hold as many carriers as all their valleys do, is 17.5 mₑ. At the edge's own wavevector, the next band of its spin lies 0.65 eV lower. Among the states within 0.1 eV of the edge, that vertical distance falls to about 0.64 eV. The other spin's edge lies about 0.65 eV lower.", "HSE06 puts the conduction bottom at zone-boundary point k = (0.5, 0, 0.5), so the electrons' masses may differ from these.", "The gap of these bands, 2.11 eV, is well under HSE06's, 4.40, so their edges may be other states than the real ones, or have other shapes.", "The conduction band may be cerium's 4f, which r²SCAN misplaces.", "The interpolation failed our checks on a uniform k-mesh of 100 points, so these masses are from one of 324, with any finer points near the band edges.", "A check of the slopes at some points suggests that the interpolation makes the holes about 7% too light.", "The remaining notes are on the crystal's structure and ground state.", "The magnetic order is undecided, since the lowest states are too close to rank with confidence. The spins lie 8.8 Å or more apart and hardly couple, so they would be paramagnetic at all but the lowest temperatures."], "on_the_method": {"known_error": "We have no test on magnets or on bands as narrow as its electrons' and holes', whose masses depend strongly on the functional and the U, and whose real carriers often hop as small polarons."}}, "run_times": {"this_property": ["r²SCAN+U single point with band energies, 8 runs (10 atoms, 98 k-points, spin-polarised): from 50 s (bands at 19 k-points) to 5.1 min (bands at 320 k-points) on 16 vCPUs (Intel Xeon), summing to 22 min.", "BoltzTraP2, band interpolation and Boltzmann transport, 2 runs (10 atoms, 4 bands): 2 s (19 irreducible k-points) and 2 s (56 irreducible k-points) on 4 vCPUs (AMD EPYC).", "Together these used 5.9 vCPU-hours."]}}